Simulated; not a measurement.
{"formula": "ZnNi5Se8", "space_group": "F-43m", "property": "relaxed structure and formation energy", "method": {"name": "r²SCAN", "program": "dft", "known_error": "On magnetic metals in our tests, it missed measured formation enthalpies by 0.08 eV per atom and volumes by 2% on average. Its competing phases and elements may have used any of our builds. Put on one zero, their energies agreed within 0.13 meV per atom in nine of ten, but about one magnetic run in fifty ended in another state."}, "notes": ["A learned potential took the relaxation's first steps, and DFT finished it. No distortion of lower symmetry was looked for, except any that an order of spins or orbitals brings, so the crystal may be unstable against one.", "The hull is built from a list of measured and predicted phases of these elements, in the same method. Most of those were relaxed by a learned potential and then loosely by DFT, which in a few left the potential's cell as it was.", "In our tests the cohesive energies of 22 transition metals missed by 0.4 eV per atom on average, and a compound carries its elements' errors in proportion.", "The states at the Fermi level are averaged over about 0.1 eV.", "A label such as Ni1 counts that element's sites, in the structure's order.", "Our list of phases has no other structure of this formula, so none was compared.", "Without a U, r²SCAN can turn an insulating sulfide or selenide with moments into a metal, as r²SCAN did GaV₄S₈ in our tests, though most such metals had no gap in HSE06 either.", "r²SCAN can give a metal moments that are too large, or that the real one lacks, and can choose the wrong order."], "values": {"formation_energy_eV_per_atom": -0.386, "energy_above_hull_meV_per_atom": 46, "cohesive_energy_eV_per_atom": 3.6, "band_gap_eV": 0.0, "states_at_fermi_level_per_eV_per_atom": 0.46, "unenhanced_sommerfeld_coefficient_mJ_per_K2_per_mol_of_atoms": 1.08, "density_g_per_cm3": 6.34, "volume_Å3_per_atom": 18.53, "magnetic_order": "ferrimagnetic", "kind_of_order_is_decided_in_this_method": true, "net_moment_μB_per_formula_unit": 2.16, "dimensions_of_bonding": 3, "is_polar": false, "nearest_neighbours_Å": {"Ni–Se": 2.35, "Zn–Se": 2.4}, "neighbours": {"Zn": "4 Se at 2.40 Å [ZnSe₄ tetrahedron]", "Ni1": "4 Se at 2.35 Å [NiSe₄ tetrahedron]", "Ni2": "6 Se at 2.43 Å [NiSe₆ octahedron, angles 84 to 95°]", "Se1": "4 Ni (1 at 2.35 and 3 at 2.43 Å)", "Se2": "1 Zn at 2.40 Å and 3 Ni at 2.43 Å"}, "shortest_distances_of_other_pairs_Å": {"Ni–Ni": 3.55}, "lowest_mixture_of_other_formulas": [{"formula": "Ni3Se4", "space_group": "Fd-3m", "share_of_atoms": 0.75, "formation_energy_eV_per_atom": -0.368, "structure_is_from": "the Materials Project"}, {"formula": "ZnSe", "space_group": "F-43m", "share_of_atoms": 0.143, "formation_energy_eV_per_atom": -0.851, "structure_is_from": "the Materials Project"}, {"formula": "NiSe2", "space_group": "Pa-3", "share_of_atoms": 0.107, "formation_energy_eV_per_atom": -0.325, "structure_is_from": "the Materials Project"}], "energy_above_that_mixture_meV_per_atom": 46}, "structure": {"cell": {"a": 10.124}, "sites": [["Zn", "4a", 0, 0, 0], ["Ni", "4c", 0.25, 0.25, 0.25], ["Ni", "16e", 0.624, 0.624, 0.624], ["Se", "16e", 0.3838, 0.3838, 0.3838], ["Se", "16e", 0.863, 0.863, 0.863]], "relaxed_in": "r²SCAN", "before_relaxation": {"source": "a calculated one from the Alexandria database", "space_group": "F-43m", "cell": {"a": 10.158}, "sites": [["Zn", "4a", 0, 0, 0], ["Ni", "4c", 0.25, 0.25, 0.25], ["Ni", "16e", 0.6236, 0.6236, 0.6236], ["Se", "16e", 0.3846, 0.3846, 0.3846], ["Se", "16e", 0.8615, 0.8615, 0.8615]]}}, "notes_on_the_results": {"notes": ["Through its 4 Se, Zn shares corners with 12 Ni. Through its 4 Se, Ni1 shares corners with 12 Ni (Ni–Se–Ni 123°). Through its 6 Se, Ni2 shares edges with 6 Ni, and corners with 3 Zn and 3 Ni (Ni–Se–Ni 123°).", "The formation energy is relative to hcp Zn, ferromagnetic fcc Ni and trigonal Se."]}, "run_times": {"relaxation_and_ground_state": ["The learned potential PET-OMat, first guess at the structure, which DFT may not use (14 atoms): 7 s on 4 vCPUs (AMD EPYC).", "r²SCAN single point (14 atoms, 4×4×4 k-mesh, spin-polarised): 1.8 min on 4 vCPUs (Intel Xeon).", "r²SCAN relaxation (14 atoms, 6×6×6 k-mesh, spin-polarised, 5 steps): 15 s on 16 vCPUs (AMD EPYC).", "r²SCAN single point, 4 runs (14 atoms): from 27 s (6×6×6 k-mesh, light settings) to 1.9 min (7×7×7 k-mesh, spin-polarised) on 4 vCPUs (Intel Xeon), summing to 4.0 min.", "r²SCAN single point, 7 runs (spin-polarised, light settings): from 14 s (14 atoms, 6×6×6 k-mesh) to 2.5 min (28 atoms, 108 k-points) on 16 vCPUs, summing to 6.1 min.", "r²SCAN single point with band energies, 2 runs (14 atoms, 7×7×7 k-mesh, spin-polarised): 25 s (bands at 47 k-points) and 29 s (bands at 14 k-points) on 16 vCPUs.", "Together these used 2.3 vCPU-hours."]}}